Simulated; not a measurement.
{"formula": "K3Mn2Cl2F5", "space_group": "I4/mmm", "property": "altermagnetism and spin splitting", "method": {"name": "r²SCAN+U (U = 1.7 eV on Mn)", "program": "dft", "known_error": "Its classing of a given order agreed with a second analysis for all 137 antiferromagnets in our tests, so it is as sure as the calculated order and structure."}, "notes": ["The remaining notes are on the crystal's structure and ground state.", "In our tests on five chlorides and bromides, the gap in r²SCAN with a U was up to 1.5 eV too narrow. We have tested no fluoride, whose gap may be several eV too narrow.", "r²SCAN+U can choose the wrong magnetic order, or give one to a crystal that really has none."], "values": {"is_altermagnet": false, "largest_spin_moment_within_a_sphere_μB": 4.2}, "structure": {"cell": {"a": 4.272, "c": 23.717}, "sites": [["K", "2a", 0, 0, 0], ["K", "4e", 0, 0, 0.1699], ["Mn", "4e", 0, 0, 0.4123], ["Cl", "4e", 0, 0, 0.3062], ["F", "2b", 0, 0, 0.5], ["F", "8g", 0, 0.5, 0.085]], "relaxed_in": "r²SCAN+U (U = 1.7 eV on Mn)", "starting_structure": "a calculated one from the Alexandria database"}, "ground_state": {"method": "r²SCAN+U", "program": "dft", "energy_above_hull_meV_per_atom": 0, "magnetic_order": "antiferromagnetic"}, "notes_on_the_results": {"notes": ["In the calculated order, spins are opposed in all of the Mn–Mn pairs at 4.16 Å and in all at 4.27 Å. The real crystal's pattern can be another.", "It isn't an altermagnet, since a translation takes one spin's atoms to the other's, which makes the two spins' bands the same at every k-point. None of the orders that were searched is one."]}}